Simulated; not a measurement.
{"formula": "K2H4TeO6", "space_group": "C2/c", "property": "refractive index and optical absorption", "method": {"name": "r²SCAN+rVV10 by independent particles, moved to HSE06's gap, without excitons, local fields, phonons or spin–orbit coupling", "program": "dft", "known_error": "In our tests on 54 crystals with direct gaps over 1.2 eV, it missed the refractive index measured below the gap by 3% on average, while Abbe numbers were about a quarter too high, and absorption near the edge was often only half the measured."}, "notes": ["Local fields would lower the index and the absorption most for light polarised perpendicular to its layers. In our tests on four layered semiconductors, that index less the one within the layers was 0.2 to 0.6 too high, so a large birefringence may be half the real one, and a small one many times too small or of the wrong sign. If p, d or f levels of Te form a band edge, spin–orbit coupling mixes them, which can brighten a weak or forbidden transition, though not one that parity forbids, and can shrink the spread between polarisations.", "The remaining notes are on the crystal's structure and ground state.", "The gap in r²SCAN+rVV10 is typically 20 to 30% too narrow, by our tests."], "structure": {"cell": {"a": 6.507, "b": 11.28, "c": 9.004, "beta": 95.56}, "sites": [["K", "4e", 0, 0.1377, 0.25], ["K", "4e", 0, 0.8024, 0.25], ["H", "8f", 0.0469, 0.3665, 0.0261], ["H", "8f", 0.2252, 0.4533, 0.4792], ["Te", "4e", 0, 0.4798, 0.25], ["O", "8f", 0.1054, 0.3495, 0.1303], ["O", "8f", 0.1114, 0.4075, 0.6278], ["O", "8f", 0.2357, 0.0317, 0.6239]], "relaxed_in": "r²SCAN+rVV10", "starting_structure": "a guess, made by putting other elements into another crystal's structure, and relaxing or resizing it with learned potentials"}, "values": {"refractive_index_at_long_wavelengths": 1.59, "electronic_permittivity": 2.52, "refractive_index_at_589_nm": 1.6, "refractive_index_at_589_nm_by_polarisation": {"along b": 1.59, "at 18° from a": 1.6, "at 13° from c": 1.62}, "birefringence_at_long_wavelengths": 0.029, "birefringence_at_589_nm": 0.028, "abbe_number": 54, "onset_of_direct_absorption_at_1_per_μm_eV": 5.24, "onset_above_band_gap_eV": 0.37, "onset_of_direct_absorption_at_10_per_μm_eV": 6.23, "direct_absorption_at_589_nm_per_μm": 0, "efficiency_of_an_ideal_solar_cell_0.5_μm_thick_by_direct_absorption_percent": 0.0}, "ground_state": {"method": "r²SCAN+rVV10", "program": "dft", "energy_above_hull_meV_per_atom": 0, "magnetic_order": "none"}, "notes_on_the_results": {"notes": ["Every transition is moved up by 1.23 eV, which makes the least direct gap 4.87 eV, as in HSE06. That is also its band gap.", "The transition across r²SCAN+rVV10's least direct gap, at Γ, is weak: its Kane energy 2|p|²/m is 0.32 eV, as a mean over polarisations. That is summed over the 2 transitions within about 0.03 eV of the lowest. The first transition at that point whose mean Kane energy is 1 eV or more lies 1.09 eV higher.", "Direct absorption that is under 1 per μm, but can still matter in a thick piece, begins at the least direct gap of 4.87 eV.", "Some polarisation reaches 1 per μm at 4.93 eV, and at 5.71 eV all of them do, a spread of 0.78 eV. The first polarisation lies at 4° from c and the last along b, 90° apart.", "Up to 12 eV, the mean ε₂, smoothed by 0.1 eV, has peaks of 1.1 at 7.0 eV, 3.4 at 10.8 eV and 3.1 at 11.8 eV.", "The onsets share the error of HSE06's gap. In our tests on crystals other than halides to which it gave 4 to 6 eV, HSE06 missed 14 measured band gaps by 0.4 eV on average, nearly always too narrow, and 28 edges of absorption by as much, either way."]}, "run_times": {"this_property": ["HSE06 single point with band energies (26 atoms, 18 k-points, bands at 4 k-points): 19 s on 16 vCPUs (Intel Xeon).", "r²SCAN+rVV10 single point with independent-particle optics (26 atoms, 48 k-points, 147 bands, k·p interpolation between the k-points): 18 s on 16 vCPUs (AMD EPYC).", "r²SCAN+rVV10 single point with independent-particle optics (26 atoms, 48 k-points, 1 k-point for the optics, 44 empty bands): 17 s on 16 vCPUs (Intel Xeon).", "Together these used 14 vCPU-minutes."]}}